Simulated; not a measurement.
{"formula": "EuCuP", "space_group": "P6_3/mmc", "property": "Raman spectrum", "method": {"name": "harmonic modes at Γ, from force constants by displacements in r²SCAN", "program": "The DFT code, with our own scripts for the modes and their symmetries", "known_error": "In our tests on 8 metals, half of 23 measured Raman lines were met within 2.1%, but three were 13 to 15% off."}, "notes": ["Only a few kinds of bond are examined in naming a mode's motion, so it may also stretch others.", "The lines' areas aren't calculated.", "Scattering by magnons is left out.", "The k-points can move a metal's low modes far: in our tests a denser mesh raised one by half in one metal, and made a large imaginary one real in another.", "The remaining notes are on the crystal's structure and ground state.", "r²SCAN puts Eu's filled 4f levels too high, which narrows the gap of a compound of divalent Eu or closes it, and its volume can be 5% too small.", "r²SCAN can choose the wrong magnetic order in a metal."], "caution": "Some of these results are doubtful; see the notes after them.", "structure": {"cell": {"a": 4.032, "c": 8.267}, "sites": [["Eu", "2a", 0, 0, 0], ["Cu", "2c", "1/3", "2/3", 0.25], ["P", "2d", "1/3", "2/3", 0.75]], "relaxed_in": "r²SCAN", "starting_structure": "a calculated one from the Materials Project"}, "values": {"lines_allowed_by_symmetry": 2, "strongest_line_cm-1": null, "strongest_line_percent_of_area": null, "strongest_line_efficiency_1e-9_per_cm_per_sr": null, "total_efficiency_1e-9_per_cm_per_sr": null, "lines": [{"frequency_cm-1": 106, "symmetry": "E2g", "kinetic_energy_and_motion": "Cu 76%, P 24%"}, {"frequency_cm-1": 295, "symmetry": "E2g", "kinetic_energy_and_motion": "P 76%, Cu 24%; stretches Cu–P"}], "optical_modes_by_where_symmetry_allows_them": {"Raman": "2E2g", "infrared": "2A2u + 2E1u", "neither Raman nor infrared": "2B1g + B2u + E2u"}}, "ground_state": {"method": "r²SCAN", "program": "dft", "energy_above_hull_meV_per_atom": 0, "magnetic_order": "ferromagnetic"}, "notes_on_the_results": {"notes": ["In r²SCAN the crystal has no gap, so any laser would be in resonance.", "A separate calculation of its harmonic spectrum, by frozen waves, found no imaginary mode at its own wavevectors."]}, "run_times": {"this_property": ["r²SCAN finite-difference Γ-point phonons with their ground state (6 atoms, 864 k-points, spin-polarised): 4.0 min on 16 vCPUs (Intel Xeon)."]}}